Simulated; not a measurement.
{"step": "MoO2(NH3)Cl2* → MoO2(NH2)Cl2* + H*", "face": "β-Mo₂N(001)", "about": "Part of a network of reactions for the thermal atomic layer deposition of Mo2N on itself. The slab was cut from the crystal at rev-vdW-DF2's lattice (a = 4.244, c = 7.987 Å), and is 10.3 Å thick, with its lowest 67% of atoms held and Mo and N outermost. In rev-vdW-DF2 it had the lowest surface energy of 12 endings with the film's own formula, of 8 low-index faces that aren't polar, each in its smallest cell. In rev-vdW-DF2's tests of this slab with Cl, CO and an adatom, a finer k-mesh than the energies' moved an energy of adsorption by up to 0.03 eV (1.3%), a wider cell (where the site was the same) by 0.01 eV (0.4%), and more held layers by 0.01 eV (0.6%), where the percentages are of those energies' mean size. In rev-vdW-DF2 3.5% of the bulk crystal's phonon modes are imaginary, down to 125i cm⁻¹, so it may distort, though this slab didn't. By that functional's static energies this ending would take up more N wherever the film is stable, so a lone fragment here binds to a face that would probably be partly covered. Vibrations are taken on a rigid slab, so by the reduced mass the stretch of a bond to one of its N, other than H's, can be a quarter or more too low. The film is taken to be this form of the crystal, though it may grow in another, or be amorphous.", "method": "Plane-wave PAW DFT in our DFT code. rev-vdW-DF2 made the structures and vibrations, from starts that learned potentials proposed, and r²SCAN+rVV10, optB88-vdW and RPBE are single points on those structures. optB88-vdW is close kin to rev-vdW-DF2, so their agreement shows little, and RPBE has no dispersion, so it binds large fragments too weakly. A star marks what is adsorbed. Each fragment is alone in its cell on a clean face, where a film that grows is crowded and rough. Energies are electronic, with no zero-point energy unless they say so. The slab is Mo72N36, with its lowest 72 atoms held, in a cell of 1.08 nm² by 27.5 Å, with a dipole correction. Its k-mesh is 2×2 shifted for structures and 3×3 shifted for energies, which are extrapolated from a Gaussian smearing of 0.2 eV. Each energy had a search for lower electronic states. rev-vdW-DF2's also tested for a magnet, and the other methods have spin only where it found one. Wavenumbers are with the slab held still, so by the reduced mass the stretch of a bond to one of its atoms is too low, by up to about half where that atom is much the lighter. Reactants and products are each at their lowest found, and apart, from runs that aren't among those timed here. Atoms count as bonded within 1.22 times the sum of their covalent radii plus 0.1 Å, and hollows of different stacking aren't told apart.", "search": "The learned potential PET-MAD began 18 scans and 40 guesses with the bonds half made, and refined the lowest, which it also tried at 24 other places. Another learned potential climbed from 32 copies of the lowest tops. DFT tried 1 of the lowest paths, and a lower one may exist. Moves between sites and conformers are taken to be faster than the step. One calculator jumped between all these structures, which is the likely cause of any warning on its trajectory's energy.", "known_errors": ["Against 15 barriers of small molecules on Ru, Rh, Ir and NiAl, derived from measurements (three are those of functionals that match molecular beams, one of them RPBE), the mean absolute error was 0.41 eV (46% of the mean size) in rev-vdW-DF2, 0.50 (55%) in r²SCAN+rVV10, 0.35 (39%) in optB88-vdW and 0.16 (18%) in RPBE. On average rev-vdW-DF2 put the 7 from the gas 0.56 eV (77%) too low, the 5 splittings on the surface 0.29 eV (31%) too low and the 3 recombinations 0.28 eV (22%) too high. In rev-vdW-DF2, 29 differences between them of over 0.2 eV (0.87 on average) were 58% off, and 86% had the right sign. So rev-vdW-DF2 missed our pass mark (0.2 eV and 25%, with differences under 50% off and 85% right in sign). RPBE met it. Trends between faces are barely tested. No measured case had a halogen, a precursor or a large ligand, or was on Mo or a silicide.", "In all 26 whole reactions that were checked against tabulated enthalpies (of metal halides, carbonyls and RuO₄), all four methods put the way from the gaseous precursor to the film too far uphill, by a mean 1.6 to 1.9 eV a molecule (47% to 57% of the mean size). Their spread doesn't show this error, and how it's shared among the steps is unknown.", "A random 162 steps were searched again on PET-MAD alone, about three times as hard and from another seed. In rev-vdW-DF2 its top was over 0.1 eV lower (about 14% of a typical barrier) in 24, and that much higher in 11. Only 10 of the lower ones were converged saddles that lead to the products, and those were at most 0.5 eV lower.", "As a test of the program alone, VASP made r²SCAN+rVV10 single points on the same structures for 1099 steps of smaller fragments without spin. Its barriers differed from our DFT code's by a mean 0.004 eV (0.6% of their mean size), and by at most 0.03."], "outcome": "On the lowest proposed path DFT couldn't converge this step's saddle, so the barrier is only an estimate, which may be too high or too low. The top is no stationary point: DFT relaxed it with its reacting coordinates held where PET-MAD's path was highest, and with springs on any other bond within the adsorbate that was about to part. ", "reaction_energy_eV": {"rev-vdW-DF2": 0.31, "r²SCAN+rVV10": 0.34, "optB88-vdW": 0.34, "RPBE": 0.39, "range": "0.08 eV, 23% of their mean size (0.03 eV without RPBE)", "signs": "agree"}, "in_rev-vdW-DF2": {"apart": {"MoO2(NH3)Cl2*": "Mo to 4 Mo; Cl to 1 Mo (×2); O to 1 Mo (×2)", "MoO2(NH2)Cl2*": "Mo to 4 Mo; Cl to 1 Mo; N to 1 Mo; O to 1 Mo (×2)", "H*": "H to 4 Mo"}, "at_the_top": {"bonds_to_the_slab_Å": {"Mo1–Mo(s)": [2.79, 2.8, 2.94, 2.96], "Cl2–Mo(s)": [2.44], "N4–Mo(s)": [2.19], "H5–Mo(s)": [1.86], "O8–Mo(s)": [1.96], "O9–Mo(s)": [1.94]}, "own_bonds_Å": {"Mo1–Cl2": 2.44, "Mo1–Cl3": 2.4, "Mo1–N4": 2.21, "N4–H6": 1.03, "N4–H7": 1.03, "Mo1–O8": 1.9, "Mo1–O9": 1.93}, "bader_charge_e": -1.56, "bader_charges_e": {"Mo1": 1.68, "Cl2": -0.52, "Cl3": -0.54, "N4": -1.07, "H5": 0.02, "H6": 0.41, "H7": 0.41, "O8": -0.97, "O9": -0.98}, "work_function_eV": {"clean": 4.15, "with_it": 5.31}, "d_band_centre_of_the_bonded_atoms_when_clean_eV": -0.3, "largest_move_of_a_slab_atom_Å": 0.16, "wavenumbers_cm-1": "1178i 59 73 117 127 131 142 155 193 233 261 280 310 352 371 388 476 518 594 603 661 936 1062 1448 1518 3336 3422"}}, "run_times": ["a search for a fragment's poses with the learned potential PET-MAD (117 atoms): 1,621 s on 16 vCPUs (AMD EPYC).", "a search for a step's saddles with the learned potential PET-MAD (117 atoms): 2,200 s on 16 vCPUs (AMD EPYC).", "rev-vdW-DF2 search for a saddle and its ends in our DFT code, with the learned potential PET-MAD choosing the steps, 2 runs (117 atoms): 964 to 3,853 s each on 16 vCPUs (AMD EPYC, Intel Xeon).", "rev-vdW-DF2 relaxation of a slab in our DFT code (108 atoms): 56 s on 16 vCPUs (AMD EPYC).", "rev-vdW-DF2 single point on a slab in our DFT code, with a search for lower electronic states, 3 runs (108 to 117 atoms): 31 to 2,305 s each on 16 vCPUs (AMD EPYC, Intel Xeon).", "r²SCAN+rVV10 single point on a slab in our DFT code, with a search for lower electronic states, 2 runs (108 to 117 atoms): 227 to 1,508 s each on 16 vCPUs (AMD EPYC, Intel Xeon).", "optB88-vdW single point on a slab in our DFT code, with a search for lower electronic states, 2 runs (108 to 117 atoms): 95 to 231 s each on 16 vCPUs (Intel Xeon).", "RPBE single point on a slab in our DFT code, with a search for lower electronic states, 2 runs (108 to 117 atoms): 118 to 122 s each on 16 vCPUs (Intel Xeon).", "searches for saddles and their ends with a learned potential, and not DFT (117 atoms): 26 s on one shared H100.", "rev-vdW-DF2 force constants of an adsorbate by finite differences in our DFT code, 2 runs (117 atoms): 1,459 to 1,888 s each on 16 vCPUs (Intel Xeon)."]}